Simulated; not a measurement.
{"formula": "Ta3TeI3Br4", "space_group": "P3m1", "property": "one free layer's structure and bands, and the energy to peel it off the crystal", "method": {"name": "r²SCAN+rVV10, with HSE06 for the gap that is marked so", "program": "dft", "known_error": "In our tests its exfoliation energies lay within the wide scatter of measurements for three crystals and 35% under the one measurement for a fourth, the gaps of 11 monolayers were on average a fifth narrower than tunnelling spectra give on a substrate (which itself narrows them), and the ionisation energies of three dichalcogenides were within 0.15 eV of the usual values on a substrate, so that with the narrow gaps their affinities came out 0.4 to 0.6 eV too large, while wide-gap BN's ionisation energy was 1.5 eV too small. Those tests were all without HSE06."}, "notes": ["A layer's two faces differ, and the crystal's layers all point one way, so the free layer's energy includes that of the field across it, which the crystal lacks.", "The layer is polar, so its ionisation energies and affinities are for its lower face and then its upper one, by the heights in its structure.", "The layer's other figures leave out spin–orbit coupling.", "The shortest contact between the crystal's layers is Te–Br.", "The layer was relaxed with about 14 Å of vacuum between its images, keeping its symmetry, and wasn't tested for distortions or unstable vibrations. Its cell is converged to about 0.3% by its stress, with any steps made between relaxations in fixed cells.", "The space group and the ground state are the bulk crystal's, as are the sizes of the errors in the later notes, though their warnings about the method hold for the layer too."], "caution": "Some of these results are doubtful; see the notes after them.", "structure": {"free_layer": {"layer_group_in_its_standard_setting": "p3m1", "cell": {"a": 7.406, "b": 7.406, "gamma": 120.0}, "columns": ["element", "x", "y", "height_Å"], "atoms": [["Ta", 0.2625, 0.1313, -0.212], ["Ta", 0.8688, 0.1313, -0.212], ["Ta", 0.8688, 0.7375, -0.212], ["Te", 0.0, 0.0, 1.908], ["I", 0.0051, 0.5026, 1.319], ["I", 0.4974, 0.5026, 1.319], ["I", 0.4974, 0.9949, 1.319], ["Br", 0.1647, 0.3294, -1.908], ["Br", 0.1647, 0.8353, -1.908], ["Br", 0.6706, 0.8353, -1.908], ["Br", 0.6667, 0.3333, -1.566]], "relaxed_in": "r²SCAN+rVV10"}, "bulk_crystal": {"cell": {"a": 7.406, "c": 6.796}, "sites": [["Ta", "3d", 0.1314, 0.8686, 0], ["Te", "1a", 0, 0, 0.3097], ["I", "3d", 0.502, 0.498, 0.2282], ["Br", "1b", "1/3", "2/3", 0.8003], ["Br", "3d", 0.8339, 0.1661, 0.7534]], "relaxed_in": "r²SCAN+rVV10", "starting_structure": "a calculated one, made by putting other elements into a structure from the Materials Project or the Crystallography Open Database and relaxing it with the learned potential PET-OMat"}}, "values": {"exfoliation_energy_meV_per_Å2": 15.3, "exfoliation_energy_meV_per_atom": 66, "exfoliation_energy_from_a_better_stacking_meV_per_Å2": 15.6, "layer_band_gap_eV": 1.01, "layer_gap_is_direct": null, "layer_least_direct_gap_eV": 1.02, "layer_least_direct_gap_at": "M", "layer_band_gap_hse06_eV": 1.56, "layer_band_gap_with_spin_orbit_eV": 0.99, "layer_ionisation_energy_eV": [4.98, 5.28], "layer_electron_affinity_eV": [3.97, 4.27], "layer_step_in_vacuum_level_eV": 0.29, "layer_magnetic_order": "none", "layer_thickness_between_outermost_nuclei_Å": 3.82, "layer_strain_when_freed_percent": 0.0, "layer_spacing_in_the_crystal_Å": 6.8, "shortest_contact_between_layers_Å": 3.69}, "ground_state": {"method": "r²SCAN+rVV10", "program": "dft", "energy_above_hull_meV_per_atom": 14, "magnetic_order": "none"}, "notes_on_the_results": {"notes": ["By an estimate from runs of rigid layers, the crystal would gain 0.3 meV/Å² by sliding its layers to another stacking.", "The layer's gap comes out indirect, with its valence top at a point 0.6 of the way from Γ to K and its conduction bottom at M, but by under 0.1 eV, too little for the method to settle.", "In HSE06, by the DFT code, at the same positions and without spin–orbit coupling or a dipole correction, the layer's gap is 1.56 eV, direct or nearly so. The crystal's gap in HSE06 is 1.44 eV.", "In the DFT code's r²SCAN+rVV10, with no dipole correction, the layer's gap is 0.99 eV with spin–orbit coupling and 1.01 eV without.", "The remaining notes are on the crystal's structure and ground state.", "At its size, the gap in r²SCAN+rVV10 is typically 20 to 40% too narrow, by our tests, and can be under half the real one."]}, "run_times": {"this_property": ["r²SCAN+rVV10 single point, 7 runs (11 atoms): from 19 s (9 k-points, cell with vacuum) to 61 s (150 k-points) on 4 vCPUs (Intel Xeon), summing to 4.1 min.", "r²SCAN+rVV10 single point, 4 runs (11 atoms, 150 k-points): 10 to 34 s each on 16 vCPUs, summing to 69 s.", "r²SCAN+rVV10 relaxation in a fixed cell, 2 runs (11 atoms, 25 k-points, cell with vacuum, 5 steps): 8 to 11 s each on 16 vCPUs.", "r²SCAN+rVV10 single point with band energies, 2 runs (11 atoms, 9 k-points, bands at 15 k-points, cell with vacuum): 40 to 46 s each on 4 vCPUs (Intel Xeon).", "r²SCAN+rVV10 single point with band energies, 2 runs (11 atoms, 9 k-points, bands at 26 k-points, cell with vacuum): 10 to 12 s each on 16 vCPUs (AMD EPYC).", "HSE06 single point with band energies (11 atoms, 18 k-points, bands at 3 k-points, cell with vacuum): 54 s on 32 vCPUs (Intel Xeon).", "HSE06 single point with band energies (11 atoms, 4×4×4 k-mesh, bands at 3 k-points): 44 s on 16 vCPUs (AMD EPYC).", "r²SCAN+rVV10+SOC single point with band energies (11 atoms, 9 k-points, bands at 10 k-points, cell with vacuum): 16 s on 16 vCPUs (AMD EPYC).", "Together these used 96 vCPU-minutes."]}}